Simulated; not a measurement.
{"formula": "LaMn2Ge2", "space_group": "I4/mmm", "property": "pair of antisites", "of": {"defect": "Ge and Mn on each other's sites", "charge": 0}, "method": {"name": "r²SCAN supercell, relaxed in a fixed cell", "program": "dft", "known_error": "It wasn't checked against measurement; in our tests larger cells changed it by up to 0.52 eV, and may change it by more where the two atoms aren't neighbours or leave their sites."}, "notes": ["Two nearby atoms of unlike elements, from among Ge, La and Mn, were exchanged in an antiferromagnetic supercell of 100 atoms that repeats every 9.5 Å, and all atoms were relaxed in the fixed cell.", "The remaining notes are on the crystal's structure and ground state.", "r²SCAN can give a metal moments that are too large, or that the real one lacks, and can choose the wrong order.", "r²SCAN's large moments on Mn made several metals' volumes over 5% too large in our tests."], "caution": "The crystal's structure or ground state is in some doubt; see the notes after the results.", "values": {"energy_to_exchange_two_nearby_atoms_eV": 2.48}, "structure": {"cell": {"a": 4.235, "c": 11}, "sites": [["La", "2a", 0, 0, 0], ["Mn", "4d", 0, 0.5, 0.25], ["Ge", "4e", 0, 0, 0.3798]], "relaxed_in": "r²SCAN", "starting_structure": "a calculated one from the Materials Project"}, "ground_state": {"method": "r²SCAN", "program": "dft", "energy_above_hull_meV_per_atom": 0, "magnetic_order": "antiferromagnetic"}, "notes_on_the_results": {"notes": ["The cheapest pair that stays exchanged is Ge–Mn (2.54 Å), whose exchange takes 2.48 eV.", "The mean distance to the atoms that were nearest to each site goes from 2.56 to 2.55 Å with Mn on Ge's site (2 Ge and 3 Mn) and from 2.55 to 2.61 Å with Ge on Mn's site (1 Mn and 3 Ge).", "The exchanged atoms' moments: Mn +3.6 μB, against +3.7 on its own site. Each is counted in a sphere whose size follows the atom's shortest bond, so part of a change can come from that. It has a net moment of 0.07 μB.", "A learned potential (PET-OMat) gave DFT its first guesses, and found no other low minimum by pushing the atoms around this pair, leaving aside any in which it goes back. Also relaxed: Ge–Mn (2.57 Å), 0.07 eV higher; La–Mn (5.49 Å), 2.66 eV higher. Ge–La (3.28 Å), La–Mn (3.49 Å) and another Ge–La (3.28 Å) don't count, since on relaxing one of the two atoms goes back to its own site. Further pairs were relaxed only with that potential, which puts La–Mn (3.45 Å), Ge–La (3.27 Å), Ge–La (4.17 Å) and Ge–La (4.19 Å) higher, though it can misrank them.", "The remaining notes are on the crystal's structure and ground state.", "In its magnetic order, a distortion shifts atoms by up to 0.03 Å, which is averaged out in the structure that is given."]}, "run_times": {"this_property": ["The learned potential PET-OMat, relaxations of a supercell with an antisite pair, 2 runs (100 atoms): 81 s (8 defect positions) and 86 s (2 defect positions) on 16 vCPUs (AMD EPYC).", "r²SCAN relaxation in a fixed cell, 9 runs (100 atoms, 9 k-points, spin-polarised): from 5.0 min (4 steps) to 32 min (27 steps) on 16 vCPUs (AMD EPYC), summing to 2.2 h.", "r²SCAN single point, 5 runs (spin-polarised): from 81 s (20 atoms, 360 k-points) to 4.0 min (100 atoms, 9 k-points) on 16 vCPUs (AMD EPYC), summing to 16 min.", "r²SCAN single point (20 atoms, 45 k-points, spin-polarised): 43 s on 4 vCPUs (AMD EPYC).", "r²SCAN single point, 3 runs (100 atoms, 72 k-points, spin-polarised): 18 to 20 min each on 32 vCPUs (Intel Xeon), summing to 57 min.", "Together these used 71 vCPU-hours.", "Its runs, timed or not, include those on the perfect crystal."]}}